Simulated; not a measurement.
{"formula": "BiIn3S4", "space_group": "Cc", "property": "point defect", "of": {"defect": "interstitial H"}, "method": {"name": "HSE06 supercell at one k-point, with the atoms held where r²SCAN+rVV10 left them after a search in PBEsol, and corrected for its size", "program": "VASP 6.6.1, with our DFT code for the band gap and the permittivities, and pydefect 0.10.1 for the correction", "known_error": "Hydrogen's levels were 0.09 eV from measured ones on average in eight semiconductors."}, "notes": ["Charges from +1 to −1 were calculated, in a supercell of 48 atoms whose images lie 10.4 Å apart. There, at one mean-value k-point, away from Γ, VASP relaxed twelve defect structures with PBEsol, and then, with r²SCAN+rVV10, the best at each charge that the defect held. A relaxation stops, often at its first step in the second functional, once it is predicted to gain under 4 meV more in the first or 8 meV in the second, and that gain is counted. One that runs out of steps may have up to 50 meV left. The size correction (after Kumagai and Oba) uses a static permittivity of 15 to 21 by axis.", "Only its likeliest places were calculated, so a lower one may have been missed. Only the nearest neighbours are listed, so longer bonds may be left out.", "A shallow level's depth isn't the hybrid's own, since the model takes its mass and permittivity from the study in r²SCAN.", "The remaining notes are on the crystal's structure and ground state.", "With spin–orbit coupling a gap in r²SCAN+rVV10 is usually too narrow, so it needn't be nearer the real one than the gap without."], "caution": "The crystal's structure or ground state is in some doubt; see the notes after the results.", "structure": {"cell": {"a": 13.401, "b": 7.148, "c": 8.696, "beta": 102.54}, "sites": [["Bi", "4a", 0, 0.0901, 0], ["In", "4a", 0.0297, 0.3911, 0.7802], ["In", "4a", 0.278, 0.0822, 0.6333], ["In", "4a", 0.3022, 0.3843, 0.287], ["S", "4a", 0.1734, 0.3974, 0.6315], ["S", "4a", 0.1995, 0.0974, 0.3321], ["S", "4a", 0.3701, 0.2204, 0.0705], ["S", "4a", 0.453, 0.2276, 0.7365]], "relaxed_in": "r²SCAN+rVV10", "starting_structure": "a calculated one from the Alexandria database"}, "values": {"host_band_gap_eV": 1.2, "stable_charges": [1, 0], "transition_levels": [{"charges": "+1/0", "above_valence_band_eV": 1.19, "below_conduction_band_eV": 0.01, "kind": "shallow donor"}]}, "ground_state": {"method": "r²SCAN+rVV10", "program": "our DFT code", "energy_above_hull_meV_per_atom": 118, "magnetic_order": "none"}, "notes_on_the_results": {"notes": ["VASP then ran HSE06 on two of the defect's structures and on the perfect cell, with the atoms held. Those are the states that were stable in r²SCAN or might become so, and the hybrid hasn't tested any other charge. The valence-band top is the perfect cell's highest level, moved by r²SCAN's step from its k-point to the true top, and the gap of 1.2 eV is HSE06's by our DFT code. These values leave out spin–orbit coupling, which narrows the ground state's gap by 0.13 eV.", "As the Fermi level rises through the gap, the defect's charge goes from +1 to 0. (+1/0) is shallow: no deeper state of its electron was found, and a hydrogen-like model with a calculated band mass of 0.25 free-electron masses binds it by roughly 0.011 eV. No negative state was found to be stable in the gap.", "Counting from the valence-band top, the study from r²SCAN+rVV10's energies, in the same gap, has (+1/0) shallow, about 0.011 eV from the conduction-band bottom by a hydrogen-like model.", "At a charge of +1, it has 1 S at 1.35 Å.", "The remaining notes are on the crystal's structure and ground state.", "Spin–orbit coupling narrows the gap in r²SCAN+rVV10 little, if at all. In our tests on such compounds of Pb, Bi or Po, that gap was typically 20 to 30% narrower than HSE06's, which may itself be too wide."]}, "run_times": {"this_property": ["Our DFT code, r²SCAN single point, 2 runs (16 atoms): 21 s (30 k-points) and 37 s (120 k-points) on 4 vCPUs (Intel Xeon).", "Our DFT code, r²SCAN single point with band energies, 3 runs (16 atoms): from 15 s (48 k-points, bands at 4 k-points) to 47 s (72 k-points, bands at 22 k-points) on 4 vCPUs, summing to 1.8 min.", "Our DFT code, HSE06 single point with band energies (16 atoms, 36 k-points, bands at 1 k-point): 1.9 min on 16 vCPUs (AMD EPYC).", "Our DFT code, r²SCAN DFPT Γ-point phonons, permittivity and Born charges with their ground state (16 atoms, 72 k-points, 180-point k-mesh for the density and further k-points of its own for the field's response): 5.4 min on 16 vCPUs (Intel Xeon).", "pydefect, finite-size charge corrections, 13 runs: 2 to 3 s each on 4 vCPUs, summing to 29 s.", "Its runs, timed or not, include those on the perfect crystal, and the semilocal search for the defect's structures."]}}